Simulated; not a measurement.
{"formula": "Y3Zn3Ga", "space_group": "Imm2", "property": "orbital make-up of the electronic states", "method": {"name": "r²SCAN, with Löwdin's projections of the states", "program": "our DFT code", "known_error": "In our tests on 61 crystals, our DFT code and VASP agreed within 0.05 eV on a centre and 1 point on a share nine times in ten, but another choice of orbitals often changes a share by 10 to 60% of itself, and typically moves a centre by 0.1 eV, or by 0.3 for an early metal's d and 0.7 for a metal's p."}, "notes": ["Our DFT code projects the states on free atoms' orbitals, made orthogonal by Löwdin's method, and our own script averages over energy, so counts and shares are approximate.", "A shell's centre is the mean energy of the middle 80% of its filled states, over all its element's atoms, and its marks are the means around their 10% and 90% points. Its count includes its share of the bonds, so a formally empty shell has one too.", "In our tests against measurement (in arXiv:1505.05245 and arXiv:2007.11150), r²SCAN put the d states of Zn and Cd 1.6 to 3.2 eV too high.", "Energies are from the Fermi level, and states are counted down to −17 eV. A shell may have gaps between its marks, so its centre is a mean and needn't be a level. Weight in a distant band can pull a mark far out, and the centre too.", "Densities of states are of both spins, and are converged to about 5%, except beside narrow peaks and in dips. Those at the Fermi level are averaged over about 0.1 eV, so beside a steep edge they take in its tail.", "The rest of the states lies in shells that aren't named, such as most elements' outer s, or in no orbital, as between the atoms. Most metals' empty p shells aren't projected on, so their neighbours' counts and shares take in part of that weight.", "The d shell of Y is wide enough to take in part of the neighbours' states, so its weight in the filled states and at the Fermi level can be too high.", "The remaining notes are on the crystal's structure and ground state.", "r²SCAN can give a metal moments that are too large, or that the real one lacks, and can choose the wrong order."], "caution": "The crystal's structure or ground state is in some doubt; see the notes after the results.", "structure": {"cell": {"a": 3.736, "b": 4.327, "c": 19.13}, "sites": [["Y", "2a", 0, 0, 0], ["Y", "2a", 0, 0, 0.3815], ["Y", "2b", 0, 0.5, 0.1904], ["Zn", "2a", 0, 0, 0.5523], ["Zn", "2a", 0, 0, 0.8282], ["Zn", "2b", 0, 0.5, 0.757], ["Ga", "2b", 0, 0.5, 0.6261]], "relaxed_in": "r²SCAN", "starting_structure": "a calculated one from the Alexandria database"}, "values": {"filled_shells": {"Y 4d": {"electrons_per_atom": 2.3, "centre_eV": -1.58, "lower_mark_eV": -5.3, "upper_mark_eV": -0.2}, "Zn 3d": {"electrons_per_atom": 9.9, "centre_eV": -7.22, "lower_mark_eV": -7.6, "upper_mark_eV": -6.9}, "Ga 4s": {"electrons_per_atom": 1.3, "centre_eV": -6.5, "lower_mark_eV": -8.3, "upper_mark_eV": -2.7}, "Ga 4p": {"electrons_per_atom": 2.9, "centre_eV": -2.19, "lower_mark_eV": -5.6, "upper_mark_eV": -0.5}}, "states_at_the_fermi_level_per_eV_per_atom": 0.75, "mean_states_per_eV_per_atom_in_ranges_from_the_fermi_level": {"−1.5 to 0 eV": 0.7, "−0.3 to 0 eV": 0.78, "0 to 0.3 eV": 0.65, "0 to 1.5 eV": 0.62}, "shares_at_the_fermi_level_percent": {"Y 4d": 69, "Ga 4p": 8, "Zn 3d": 1, "the rest": 22}, "states_at_the_fermi_level_per_eV_per_atom_of_its_element": {"Y 4d": 1.21, "Zn 3d": 0.015, "Ga 4s": 0.013, "Ga 4p": 0.42}}, "ground_state": {"method": "r²SCAN", "program": "our DFT code", "energy_above_hull_meV_per_atom": 52, "magnetic_order": "ferromagnetic", "kind_of_order_is_decided_in_this_method": false}, "notes_on_the_results": {"notes": ["Within 1.5 eV of the Fermi level the density of states, per eV and atom and averaged over about 0.1 eV, is highest (0.86) at −0.65 eV. Within 1.5 eV of the Fermi level it is lowest (0.46) at the upper end of that range.", "The remaining notes are on the crystal's structure and ground state.", "The magnetic order is undecided, since the lowest states are too close to rank with confidence."]}, "run_times": {"this_property": ["Our DFT code, r²SCAN single point with density of states, 4 runs (7 atoms, 18×18×18 k-mesh for the density of states, spin-polarised): from 2.8 min (10×10×10 k-mesh) to 9.8 min (15×15×15 k-mesh) on 16 vCPUs (AMD EPYC), summing to 22 min."]}}